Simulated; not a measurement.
{"formula": "Na2BaSnS4", "space_group": "I-42m", "property": "refractive index and optical absorption", "method": {"name": "r²SCAN+rVV10 by independent particles, moved to HSE06's gap, without excitons, local fields, phonons or spin–orbit coupling", "program": "dft", "known_error": "In our tests on 54 crystals with direct gaps over 1.2 eV, it missed the refractive index measured below the gap by 3% on average, while Abbe numbers were about a quarter too high, and absorption near the edge was often only half the measured."}, "notes": ["The onsets share the error of HSE06's gap. In our tests on 150 semiconductors to which it gave 1 to 4 eV, HSE06 missed the measured gap by 0.3 eV on average, and was up to about 1 eV too narrow in ionic ones.", "The remaining notes are on the crystal's structure and ground state.", "The gap in r²SCAN+rVV10 is typically 20 to 30% too narrow, by our tests."], "caution": "The crystal's structure or ground state is in some doubt; see the notes after the results.", "values": {"refractive_index_at_long_wavelengths": 2.11, "electronic_permittivity": 4.45, "refractive_index_at_589_nm": 2.2, "birefringence_at_long_wavelengths": 0.001, "birefringence_at_589_nm": 0.002, "abbe_number": 16, "onset_of_direct_absorption_at_1_per_μm_eV": 3.72, "onset_above_band_gap_eV": 0.07, "onset_of_direct_absorption_at_10_per_μm_eV": 4.12, "direct_absorption_at_589_nm_per_μm": 0, "efficiency_of_an_ideal_solar_cell_0.5_μm_thick_by_direct_absorption_percent": 0.5}, "structure": {"cell": {"a": 7.229, "c": 7.995}, "sites": [["Na", "4d", 0, 0.5, 0.25], ["Ba", "2a", 0, 0, 0], ["Sn", "2b", 0, 0, 0.5], ["S", "8i", 0.1947, 0.1947, 0.3325]], "relaxed_in": "r²SCAN+rVV10", "starting_structure": "a calculated one, made by putting other elements into a structure from the Materials Project or the Crystallography Open Database and relaxing it with the learned potential PET-OMat"}, "ground_state": {"method": "r²SCAN+rVV10", "program": "dft", "energy_above_hull_meV_per_atom": 13, "magnetic_order": "none"}, "notes_on_the_results": {"notes": ["Every transition is moved up by 0.58 eV, which makes the least direct gap 3.65 eV, as in HSE06. That is also its band gap.", "The transition across r²SCAN+rVV10's least direct gap, at Γ, is allowed: its Kane energy 2|p|²/m is 2.30 eV, as a mean over polarisations (0.00 across c and 6.9 along c).", "Some polarisation reaches 1 per μm at 3.66 eV, and at 3.87 eV all of them do, a spread of 0.21 eV. By axis, it is first reached at 3.87 eV across c and 3.66 eV along c.", "Up to 11 eV, the mean ε₂, smoothed by 0.1 eV, has peaks of 4.6 at 4.4 eV and 11 at 6.3 eV.", "The remaining notes are on the crystal's structure and ground state.", "The crystal lies 13 meV per atom above another structure of this formula, one from our own calculations in space group I-42d."]}, "run_times": {"this_property": ["HSE06 single point with band energies (8 atoms, 3×3×3 k-mesh, bands at 5 k-points): 11 s on 16 vCPUs (AMD EPYC).", "r²SCAN+rVV10 single point with independent-particle optics (8 atoms, 5×5×5 k-mesh, 77 bands, k·p interpolation between the k-points): 32 s on 4 vCPUs (Intel Xeon).", "r²SCAN+rVV10 single point with independent-particle optics (8 atoms, 5×5×5 k-mesh, 1 k-point for the optics, 22 empty bands): 16 s on 4 vCPUs (Intel Xeon).", "Together these used 6.1 vCPU-minutes."]}}